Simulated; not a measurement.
{"formula": "HgCdTe2", "space_group": "P3m1", "property": "point defect", "of": {"defect": "In on Cd's site"}, "method": {"name": "HSE06 supercell at one k-point, with the atoms held where r²SCAN+rVV10 left them after a search in PBEsol, and corrected for its size", "program": "VASP 6.6.1, with our DFT code for the band gap and the permittivities, and pydefect 0.10.1 for the correction", "known_error": "Twenty donors' levels were 0.13 eV from measured ones on average, but the eight deeper than 0.1 eV were 0.3 off and the worst 1.2."}, "notes": ["Charges from +1 to −1 were calculated, in a supercell of 48 atoms whose images lie 11.9 Å apart. There, at one mean-value k-point, away from Γ, VASP relaxed twelve defect structures with PBEsol, and then, with r²SCAN+rVV10, the best at each charge that the defect held. A relaxation stops, often at its first step in the second functional, once it is predicted to gain under 4 meV more in the first or 8 meV in the second, and that gain is counted. One that runs out of steps may have up to 50 meV left. The size correction (after Kumagai and Oba) uses a static permittivity of 14.0 to 14.4 by axis, from our DFT code's perturbation theory with r²SCAN. That functional gives this crystal a direct gap of only 0.24 eV, so the permittivity is a rough one, from a coarse k-mesh that avoids the points of high symmetry.", "A shallow level's depth isn't the hybrid's own, since the model takes its mass and permittivity from the study in r²SCAN.", "The remaining notes are on the crystal's structure and ground state.", "With spin–orbit coupling a gap in r²SCAN+rVV10 is usually too narrow, so it needn't be nearer the real one than the gap without."], "caution": "Some of these results are doubtful; see the notes after them.", "values": {"host_band_gap_eV": 0.61, "stable_charges": [1, 0], "transition_levels": [{"charges": "+1/0", "above_valence_band_eV": 0.61, "below_conduction_band_eV": 0.0, "kind": "shallow donor"}]}, "structure": {"cell": {"a": 4.606, "c": 7.556}, "sites": [["Hg", "1a", 0, 0, 0], ["Cd", "1b", "1/3", "2/3", 0.4985], ["Te", "1a", 0, 0, 0.3747], ["Te", "1b", "1/3", "2/3", 0.8731]], "relaxed_in": "r²SCAN+rVV10", "starting_structure": "a calculated one from the Open Quantum Materials Database"}, "ground_state": {"method": "r²SCAN+rVV10", "program": "our DFT code", "energy_above_hull_meV_per_atom": 9, "magnetic_order": "none"}, "notes_on_the_results": {"notes": ["VASP then ran HSE06 on two of the defect's structures and on the perfect cell, with the atoms held. Those are the states that were stable in r²SCAN or might become so, and the hybrid hasn't tested any other charge. The valence-band top is the perfect cell's highest level, moved by r²SCAN's step from its k-point to the true top, and the gap of 0.6 eV is HSE06's by our DFT code. Spin–orbit coupling is left out, and may narrow that gap by up to a few tenths of an eV.", "As the Fermi level rises through the gap, the defect's charge goes from +1 to 0. (+1/0) is shallow: no deeper state of its electron was found, and a hydrogen-like model with a calculated band mass of 0.061 free-electron masses binds it by under 0.01 eV. No negative state was found to be stable in the gap.", "Counting from the valence-band top, the study from r²SCAN+rVV10's energies, in the same gap, has (+1/0) shallow, under 0.01 eV from the conduction-band bottom by a hydrogen-like model.", "At a charge of +1, it has 4 Te at 2.83 Å, where Cd had 4 Te at 2.82 Å.", "At a charge of −1 the extra electrons spread widely from each of the search's usual starting structures that settled in PBEsol, whose conduction band lies too low. So four distorted starting structures were relaxed again at a k-point where that band lies 0.44 eV higher. The lowest structure that kept those electrons localised was relaxed in r²SCAN+rVV10 at the usual k-point, and kept them there too.", "With so narrow a gap in r²SCAN the bands are far from parabolic, so the band mass is rough, and so is a shallow level's depth. Only the nearest neighbours are listed, so longer bonds may be left out.", "Another form of this crystal is 5 meV per atom lower, so this one may be unstable to a distortion that this supercell can't hold.", "The remaining notes are on the crystal's structure and ground state.", "In r²SCAN+rVV10, a gap as narrow as this crystal's is often half the real one, or less."]}, "run_times": {"this_property": ["Our DFT code, r²SCAN single point, 2 runs (4 atoms): 4 s (75 k-points) and 8 s (320 k-points) on 4 vCPUs (AMD EPYC).", "Our DFT code, r²SCAN single point with band energies, 4 runs (4 atoms, 196 k-points): from 7 s (bands at 7 k-points) to 11 s (bands at 117 k-points) on 4 vCPUs (AMD EPYC), summing to 35 s.", "Our DFT code, HSE06 single point (4 atoms, 144 k-points): 26 s on 16 vCPUs (AMD EPYC).", "Our DFT code, HSE06 single point with band energies (4 atoms, 144 k-points, bands at 4 k-points): 45 s on 16 vCPUs (AMD EPYC).", "Our DFT code, r²SCAN DFPT permittivity and Born charges with their ground state (4 atoms, 75 k-points): 2.5 min on 4 vCPUs (AMD EPYC).", "Our DFT code, r²SCAN DFPT Γ-point phonons with their ground state (4 atoms, 75 k-points): 6.7 min on 4 vCPUs (AMD EPYC).", "pydefect, finite-size charge corrections, 14 runs: 2 to 3 s each on 4 vCPUs, summing to 31 s.", "Its runs, timed or not, include those on the perfect crystal, and the semilocal search for the defect's structures."]}}